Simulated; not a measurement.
{"title": "The residual resistivity of Rh (fcc) with Ti on sites of Rh, 2.9 for each 100 of all its sites", "composition, at.%": {"Rh": 97.1, "Ti": 2.9}, "the perfect crystal": "Rh (fcc), Fm-3m (225)", "series": ["The residual resistivity of Rh (fcc) with Ti on sites of Rh", "The residual resistivity of Rh (fcc) with defects, about 3 for each 100 of all the crystal's sites", "The residual resistivity of metals with Ti on sites of the host, about 3 for each 100 of all the crystal's sites"], "method": "The Kubo–Greenwood formula, summed by our own script on the levels and velocities of plane-wave PAW DFT in VASP 6.6.1, in r²SCAN, PBEsol and LDA, all on structures that PBEsol relaxed at 400 eV on 2×2×2 k-points. Each method has one self-consistent run on each cell, on 8 other inequivalent k-points, at 400 eV, with a Gaussian smearing of 0.1 eV and the PBE PAW datasets Ti_pv and Rh. The runs have no spin, and no moments were tried. A periodic cell conducts perfectly by itself, so each one's conductivity, as a mean over directions, was summed with an added scattering rate η of 0.1 to 0.5 eV (a Lorentzian's half width), and fitted to 1/(ρ + aη) + cη. The result is the cells' mean ρ, and the extrapolation is our own. The atoms are at rest, so it leaves out phonons, as well as grain boundaries, surfaces, spin–orbit coupling and localisation beyond the cell.", "structures found by": "Three supercells of different shapes each had 208 Rh sites. In each, 6 random Rh atoms were replaced by Ti. Each cell was shaken and relaxed on the learned potential PET-MAD, and PBEsol then relaxed its atoms and its cell. The disorder is frozen in, and wasn't annealed. We didn't calculate whether the crystal would hold so much, or would hold it in this form, so a real film may instead have other defects, clusters or a second phase.", "our tests": "We compared about 680 of our results with about 3 defects for each 100 sites, in PBEsol, with the dilute limit by another method and program, which they needn't match exactly. In hosts with ample carriers, about 530 defects with no spin gave a median of 0.99 times that limit, with four fifths between 0.78 and 1.22 times, and all between 0.3 and 2.5. Another 70 weak scatterers, whose limit is under 5 µΩ·cm, gave 0.8 to 2.3 times, and 34 that were run with spin 0.2 to 1.9. In semimetals and other hosts with few carriers, 46 gave 0.1 to 3.3 times. That leaves out the cases that we call unresolved and ten whose guests lay in another place, and no larger amount was compared. The functionals share these errors, so their spread is no bound on them.", "lab check": "This method narrowly passed its lab check on crystals. r²SCAN (or PBEsol, for three with moments) was off by a factor of 1.32 on average, where our limit for passing is 1.35, against the measured residual resistivities of 21 crystals with 2 to 26% of vacancies or solutes. It gave 0.6 to 1.3 times the measured value, but 3.5 times for one nitride whose perfect crystal is unstable. It put in the right order all ten pairs that differ only in amount, and whose measured values differ by over 20%. None had interstitials or exchanged atoms, and none was of NiAl, TiN, Ru, Mo, Rh or Ir.", "results": {"r²SCAN": {"the residual resistivity, in µΩ·cm": 8.0, "the same from each cell alone, µΩ·cm": [7.5, 8.0, 8.5], "the same from η of 0.2 to 0.6 eV, µΩ·cm": 8.5, "the same for the perfect crystal, which should give zero, µΩ·cm": 0.3, "states at the Fermi level, per eV and atom": 1.1, "the perfect crystal's states there": 1.1}, "PBEsol": {"the residual resistivity, in µΩ·cm": 8.0, "the same from each cell alone, µΩ·cm": [7.6, 7.9, 8.5], "the same from η of 0.2 to 0.6 eV, µΩ·cm": 8.6, "the same for the perfect crystal, which should give zero, µΩ·cm": 0.3, "states at the Fermi level, per eV and atom": 1.2, "the perfect crystal's states there": 1.2}, "LDA": {"the residual resistivity, in µΩ·cm": 7.9, "the same from each cell alone, µΩ·cm": [7.5, 7.8, 8.4], "the same from η of 0.2 to 0.6 eV, µΩ·cm": 8.6, "the same for the perfect crystal, which should give zero, µΩ·cm": 0.3, "states at the Fermi level, per eV and atom": 1.2, "the perfect crystal's states there": 1.2}}, "the methods' range, as % of their mean": 1, "the resistivity over the number of defects for each 100 of all the sites, µΩ·cm": {"r²SCAN": 2.8, "PBEsol": 2.8, "LDA": 2.7}, "each element's rough share of the states at the Fermi level within the atoms' spheres, in r²SCAN, %": {"Rh": 99, "Ti": 1}, "the relaxed cells, in PBEsol": {"density, g/cm³": 12.5, "the perfect crystal's density, g/cm³": 12.7, "swelling over the perfect crystal with as many sites, % by volume (unsure by 0.5 points or more)": 0.3, "the largest principal strain of any cell against the perfect crystal, at equal volumes, % (unsure by up to 2 points)": 0.1, "rms move of the atoms from their sites, Å": 0.02, "shortest and typical distance from an atom of the first element to the nearest of the second, Å": {"Ti–Ti": [2.86, 4.17], "Ti–Rh": [2.57, 2.63], "Rh–Rh": [2.61, 2.66]}}, "the first cell": {"vectors, Å": [[3.778, -9.445, 9.447], [3.776, -7.558, -11.338], [13.218, 5.666, 0.002]], "atoms, Å": [["Ti", 15.1, -0.01, -3.79], ["Ti", 11.33, -7.55, 7.55], ["Ti", 3.78, -1.96, -1.94], ["Ti", 11.33, 1.9, 1.9], ["Ti", 3.78, 0.14, 0.0], ["Ti", 3.77, -1.96, 1.94], ["Rh", 17.0, -3.79, -9.44], ["Rh", 16.99, -5.68, -7.57], ["Rh", 16.99, -7.56, -5.67], ["Rh", 15.11, -11.34, -3.78], ["Rh", 16.99, -9.45, -3.78], ["Rh", 18.88, -7.56, -3.77], ["Rh", 15.12, -13.2, -1.9], ["Rh", 17.0, -11.34, -1.89], ["Rh", 18.88, -9.45, -1.88], ["Rh", 11.35, -5.66, -9.45], ["Rh", 13.22, -3.78, -9.45], ["Rh", 15.11, -1.9, -9.45], ["Rh", 9.44, -9.45, -7.56], ["Rh", 11.34, -7.56, -7.55], ["Rh", 13.22, -5.67, -7.57], ["Rh", 15.11, -3.8, -7.58], ["Rh", 9.44, -11.34, -5.67], ["Rh", 11.35, -9.45, -5.66], ["Rh", 13.22, -7.55, -5.67], ["Rh", 15.11, -5.67, -5.67], ["Rh", 16.98, -3.78, -5.65], ["Rh", 9.44, -13.22, -3.78], ["Rh", 11.32, -11.32, -3.78], ["Rh", 13.22, -9.45, -3.78], ["Rh", 15.1, -7.56, -3.79], ["Rh", 16.99, -5.67, -3.78], ["Rh", 9.44, -15.1, -1.89], ["Rh", 11.33, -13.23, -1.89], ["Rh", 13.22, -11.34, -1.89], ["Rh", 15.1, -9.45, -1.89], ["Rh", 16.99, -7.56, -1.89], ["Rh", 15.09, -11.3, 0.02], ["Rh", 17.0, -9.45, 0.01], ["Rh", 18.88, -7.56, 0.01], ["Rh", 5.71, -7.56, -9.47], ["Rh", 7.54, -5.67, -9.43], ["Rh", 9.45, -3.78, -9.44], ["Rh", 5.66, -9.45, -7.56], ["Rh", 7.56, -7.57, -7.57], ["Rh", 9.45, -5.67, -7.56], ["Rh", 11.33, -3.78, -7.56], ["Rh", 13.22, -1.89, -7.55], ["Rh", 15.1, -0.01, -7.55], ["Rh", 5.68, -11.34, -5.66], ["Rh", 7.55, -9.44, -5.68], ["Rh", 9.44, -7.56, -5.67], ["Rh", 11.32, -5.67, -5.65], ["Rh", 13.22, -3.78, -5.68], ["Rh", 15.11, -1.87, -5.64], ["Rh", 7.55, -11.33, -3.79], ["Rh", 9.45, -9.45, -3.78], ["Rh", 11.33, -7.56, -3.77], ["Rh", 13.22, -5.67, -3.78], ["Rh", 15.11, -3.77, -3.78], ["Rh", 7.53, -13.2, -1.89], ["Rh", 9.44, -11.34, -1.89], ["Rh", 11.33, -9.44, -1.88], ["Rh", 13.22, -7.55, -1.89], ["Rh", 15.11, -5.67, -1.89], ["Rh", 17.0, -3.78, -1.89], ["Rh", 7.54, -15.1, 0.0], ["Rh", 9.44, -13.22, 0.0], ["Rh", 11.33, -11.34, 0.0], ["Rh", 13.21, -9.44, 0.0], ["Rh", 15.1, -7.56, 0.0], ["Rh", 17.0, -5.67, 0.0], ["Rh", 13.22, -11.33, 1.89], ["Rh", 15.09, -9.44, 1.88], ["Rh", 16.99, -7.56, 1.89], ["Rh", 3.77, -7.56, -7.55], ["Rh", 5.68, -5.67, -7.57], ["Rh", 7.56, -3.76, -7.54], ["Rh", 5.66, -7.56, -5.67], ["Rh", 7.55, -5.65, -5.65], ["Rh", 9.45, -3.78, -5.67], ["Rh", 11.33, -1.89, -5.67], ["Rh", 13.22, 0.0, -5.66], ["Rh", 5.68, -9.46, -3.78], ["Rh", 7.56, -7.56, -3.79], ["Rh", 9.45, -5.67, -3.78], ["Rh", 11.32, -3.79, -3.78], ["Rh", 13.23, -1.89, -3.78], ["Rh", 5.66, -11.34, -1.89], ["Rh", 7.56, -9.45, -1.89], ["Rh", 9.44, -7.56, -1.89], ["Rh", 11.33, -5.67, -1.89], ["Rh", 13.23, -3.78, -1.89], ["Rh", 15.1, -1.88, -1.89], ["Rh", 7.55, -11.33, 0.0], ["Rh", 9.44, -9.45, 0.0], ["Rh", 11.33, -7.55, 0.0], ["Rh", 13.22, -5.67, 0.0], ["Rh", 15.11, -3.79, 0.01], ["Rh", 7.55, -13.23, 1.9], ["Rh", 9.44, -11.34, 1.9], ["Rh", 11.33, -9.44, 1.89], ["Rh", 13.22, -7.55, 1.89], ["Rh", 15.11, -5.67, 1.89], ["Rh", 16.99, -3.77, 1.89], ["Rh", 13.23, -9.44, 3.78], ["Rh", 15.12, -7.56, 3.76], ["Rh", 16.98, -5.67, 3.76], ["Rh", 3.78, -5.68, -5.69], ["Rh", 5.66, -3.78, -5.67], ["Rh", 7.57, -1.9, -5.7], ["Rh", 3.78, -7.55, -3.77], ["Rh", 5.66, -5.67, -3.78], ["Rh", 7.55, -3.78, -3.78], ["Rh", 9.44, -1.89, -3.78], ["Rh", 11.33, 0.0, -3.77], ["Rh", 13.22, 1.88, -3.78], ["Rh", 5.67, -7.56, -1.89], ["Rh", 7.57, -5.69, -1.89], ["Rh", 9.44, -3.78, -1.89], ["Rh", 11.34, -1.92, -1.9], ["Rh", 13.2, -0.02, -1.89], ["Rh", 5.66, -9.44, 0.0], ["Rh", 7.56, -7.56, 0.0], ["Rh", 9.45, -5.66, 0.0], ["Rh", 11.33, -3.78, 0.0], ["Rh", 13.22, -1.9, 0.0], ["Rh", 15.1, 0.0, -0.01], ["Rh", 5.66, -11.32, 1.88], ["Rh", 7.56, -9.44, 1.89], ["Rh", 9.45, -7.55, 1.89], ["Rh", 11.33, -5.67, 1.89], ["Rh", 13.22, -3.78, 1.89], ["Rh", 15.12, -1.91, 1.88], ["Rh", 7.55, -11.33, 3.79], ["Rh", 9.44, -9.44, 3.78], ["Rh", 11.33, -7.55, 3.79], ["Rh", 13.22, -5.67, 3.79], ["Rh", 15.1, -3.78, 3.78], ["Rh", 13.22, -7.56, 5.68], ["Rh", 15.1, -5.65, 5.68], ["Rh", 16.99, -3.77, 5.65], ["Rh", 15.11, 1.88, -5.66], ["Rh", 3.78, -3.79, -3.79], ["Rh", 5.68, -1.88, -3.78], ["Rh", 7.56, 0.01, -3.8], ["Rh", 3.77, -5.68, -1.91], ["Rh", 5.66, -3.77, -1.89], ["Rh", 7.55, -1.88, -1.9], ["Rh", 9.43, 0.0, -1.89], ["Rh", 11.32, 1.89, -1.88], ["Rh", 13.21, 3.78, -1.9], ["Rh", 3.78, -7.55, -0.01], ["Rh", 5.68, -5.67, 0.01], ["Rh", 7.56, -3.79, 0.0], ["Rh", 9.42, -1.89, 0.0], ["Rh", 11.31, 0.0, 0.02], ["Rh", 13.2, 1.87, 0.01], ["Rh", 5.67, -7.56, 1.89], ["Rh", 7.57, -5.68, 1.89], ["Rh", 9.44, -3.78, 1.89], ["Rh", 11.33, -1.88, 1.89], ["Rh", 13.2, -0.01, 1.89], ["Rh", 5.67, -9.45, 3.78], ["Rh", 7.54, -7.54, 3.76], ["Rh", 9.45, -5.66, 3.78], ["Rh", 11.33, -3.76, 3.77], ["Rh", 13.22, -1.89, 3.78], ["Rh", 15.1, 0.0, 3.78], ["Rh", 5.67, -11.35, 5.67], ["Rh", 7.56, -9.45, 5.68], ["Rh", 9.45, -7.56, 5.67], ["Rh", 11.33, -5.68, 5.68], ["Rh", 13.22, -3.78, 5.67], ["Rh", 15.1, -1.89, 5.67], ["Rh", 13.21, -5.67, 7.56], ["Rh", 15.13, -3.74, 7.55], ["Rh", 1.89, -3.78, -1.89], ["Rh", 5.64, -0.02, -1.89], ["Rh", 3.77, -3.78, -0.01], ["Rh", 5.63, -1.87, 0.0], ["Rh", 7.53, 0.0, 0.0], ["Rh", 9.43, 1.89, 0.0], ["Rh", 11.34, 3.77, 0.0], ["Rh", 3.77, -5.68, 1.9], ["Rh", 5.66, -3.77, 1.88], ["Rh", 7.53, -1.92, 1.91], ["Rh", 9.44, 0.0, 1.89], ["Rh", 3.78, -7.55, 3.78], ["Rh", 5.66, -5.66, 3.78], ["Rh", 7.55, -3.78, 3.78], ["Rh", 9.44, -1.89, 3.78], ["Rh", 11.33, 0.01, 3.78], ["Rh", 5.68, -7.56, 5.67], ["Rh", 7.56, -5.65, 5.65], ["Rh", 9.45, -3.78, 5.67], ["Rh", 11.33, -1.91, 5.68], ["Rh", 5.69, -9.46, 7.57], ["Rh", 7.57, -7.56, 7.56], ["Rh", 9.45, -5.67, 7.56], ["Rh", 1.93, -1.86, 0.01], ["Rh", 5.68, 1.91, 0.01], ["Rh", 1.88, -3.77, 1.88], ["Rh", 5.64, -0.01, 1.88], ["Rh", 3.77, -3.78, 3.78], ["Rh", 3.78, -5.69, 5.69], ["Rh", 3.77, -7.54, 7.56], ["Rh", 0.02, 0.0, 0.0]]}, "run_times": ["relaxations with the learned potential PET-MAD, and not DFT, 4 runs (208 atoms): 35 to 39 s each on 4 vCPUs (AMD EPYC).", "PBEsol relaxation, in VASP, 4 runs (208 atoms): 1,520 to 3,698 s each on 32 vCPUs (AMD EPYC, Intel Xeon).", "r²SCAN single point with optical matrix elements, in VASP, 6 runs (208 atoms): 2,583 to 7,949 s each on 32 vCPUs (AMD EPYC).", "PBEsol single point with optical matrix elements, in VASP, 6 runs (208 atoms): 1,540 to 5,857 s each on 32 vCPUs (AMD EPYC, Intel Xeon).", "LDA single point with optical matrix elements, in VASP, 6 runs (208 atoms): 1,987 to 7,233 s each on 32 vCPUs (AMD EPYC, Intel Xeon)."]}